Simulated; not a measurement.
{"formula": "Au5As", "space_group": "Amm2", "property": "electric field gradients and quadrupole couplings", "method": {"name": "r²SCAN", "program": "our DFT code", "known_error": "These runs use's own PAW data, which differ from the ground state's."}, "notes": ["The gradients are for atoms at rest. Vzz is the tensor's principal value of largest size. A coupling is the size of eQVzz/h, for the isotope's tabulated quadrupole moment Q (Stone, IAEA, INDC(NDS)-0833, 2021). A site's number counts its element's sites in the structure's order.", "Spin–orbit coupling is left out, which can move the gradients at and beside Au. In our tests it moved some heavy elements' by next to nothing, and Bi's in Bi₂Se₃ by over half."], "caution": "Some of these results are doubtful; see the notes after them.", "structure": {"cell": {"a": 4.877, "b": 2.869, "c": 15.298}, "sites": [["Au", "2a", 0, 0, 0], ["Au", "2a", 0, 0, 0.3345], ["Au", "2a", 0, 0, 0.6675], ["Au", "2b", 0.5, 0, 0.1068], ["Au", "2b", 0.5, 0, 0.4412], ["As", "2b", 0.5, 0, 0.7678]], "relaxed_in": "r²SCAN", "starting_structure": "a calculated one from the Alexandria database"}, "values": {"sites": {"Au1": {"Vzz_1e21_V_per_m2": -1.82, "asymmetry": 0.9, "Vzz_axis": "along c", "isotope": "197Au", "quadrupole_coupling_size_MHz": 24.1, "highest_NQR_line_MHz": 13.6}, "Au2": {"Vzz_1e21_V_per_m2": 10.0, "asymmetry": 0.29, "Vzz_axis": "along a", "isotope": "197Au", "quadrupole_coupling_size_MHz": 133, "highest_NQR_line_MHz": 67.3}, "Au3": {"Vzz_1e21_V_per_m2": 6.68, "asymmetry": 0.03, "Vzz_axis": "along a", "isotope": "197Au", "quadrupole_coupling_size_MHz": 88.4, "highest_NQR_line_MHz": 44.2}, "Au4": {"Vzz_1e21_V_per_m2": 2.29, "asymmetry": 0.99, "isotope": "197Au", "quadrupole_coupling_size_MHz": 30.3, "highest_NQR_line_MHz": 17.4}, "Au5": {"Vzz_1e21_V_per_m2": 4.44, "asymmetry": 0.18, "Vzz_axis": "along c", "isotope": "197Au", "quadrupole_coupling_size_MHz": 58.8, "highest_NQR_line_MHz": 29.5}, "As": {"Vzz_1e21_V_per_m2": -2.54, "asymmetry": 0.62, "isotope": "75As", "quadrupole_coupling_size_MHz": 19.1, "highest_NQR_line_MHz": 10.2}}}, "ground_state": {"method": "r²SCAN", "program": "our DFT code", "energy_above_hull_meV_per_atom": 147, "magnetic_order": "none"}, "repeats": [{"of": "a calculation of field gradients", "report": ["Electric field gradients at Au, by VASP in r²SCAN, for the crystal at rest. Vzz is the tensor's principal value of largest size, in 10²¹ V/m², and η its asymmetry. C_Q is the size of eQVzz/h, for ¹⁹⁷Au, which has spin 3/2 and Q = +547 mb. Every atom is held where it was in our DFT code's calculation of the field gradients.", "Au1: Vzz = +2.17 along a and η = 0.67, so ¹⁹⁷Au has C_Q = 28.7 MHz and its NQR line at 15.4 MHz. A coarser mesh of k-points changes it by 14%.", "Au2: Vzz = +10.7 along a and η = 0.17, so ¹⁹⁷Au has C_Q = 141 MHz and its NQR line at 70.8 MHz.", "Au3: Vzz = +6.21 along a and η = 0.12, so ¹⁹⁷Au has C_Q = 82.2 MHz and its NQR line at 41.2 MHz.", "Au4: Vzz = −2.85 along b (towards a neighbouring Au) and η = 0.14, so ¹⁹⁷Au has C_Q = 37.7 MHz and its NQR line at 18.9 MHz.", "Au5: Vzz = +4.67 along c and η = 0.01, so ¹⁹⁷Au has C_Q = 61.8 MHz and its NQR line at 30.9 MHz.", "Of these sites Au2 counts, since its gradient is the largest.", "Vzz at other sites: As −2.39.", "Spin–orbit coupling is left out, which can move the gradients at and beside Au.", "The number of sites follows from the structure, which the repeat holds, so it isn't checked.", "In our repeats of about 150 crystals, VASP's gradients of over 10²¹ V/m² at Os to Hg differed in size from those of our DFT code by a median 19%, and were the larger four times in five."]}], "notes_on_the_results": {"notes": ["At Au1, a coarser mesh of k-points changes the gradient by 16%.", "At Au4, a coarser mesh of k-points changes the gradient by 6%.", "By Löwdin's projections in our DFT code, Au2's d orbitals hold 9.73 electrons, and dxy + dx²−y² − (dxz + dyz)/2 − dz² is +0.02, with z along the axis of Vzz; Au3's d orbitals hold 9.75 electrons, and dxy + dx²−y² − (dxz + dyz)/2 − dz² is +0.03, with z along the axis of Vzz; Au5's d orbitals hold 9.76 electrons, and dxy + dx²−y² − (dxz + dyz)/2 − dz² is +0.01, with z along the axis of Vzz. These counts move charge from anions to cations, so they compare only between sites with like neighbours, and to about 0.03 electron. A positive imbalance makes Vzz more positive, but uneven p orbitals, which aren't counted, often outweigh it.", "The gradient at Au1, Au2, Au3, Au4 and Au5 is less sure than the known error says. Those of linear gold(I) were 11 to 38% too small, and those of square-planar gold(III) up to 1.9 mm/s off, most of all where the measured one is near zero.", "At As, a coarser mesh of k-points may change the gradient by up to a quarter, or by 0.04 × 10²¹ V/m² where it is small.", "Where the asymmetry is near 1, Vzz's sign and axis say little."]}, "run_times": {"this_property": ["Our DFT code, r²SCAN single point with electric field gradients (6 atoms, 3,840 k-points): 96 s on 4 vCPUs (Intel Xeon).", "Our DFT code, r²SCAN single point with electric field gradients on a coarser k-mesh as a check (6 atoms, 1,800 k-points): 2.0 min on 4 vCPUs (Intel Xeon).", "Our DFT code, r²SCAN single point (6 atoms, 800 k-points): 1.7 min on 4 vCPUs (Intel Xeon).", "Together these used 21 vCPU-minutes."]}}